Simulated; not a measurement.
{"formula": "AgB2O4", "space_group": "I-42d", "property": "relaxed structure and formation energy", "method": {"name": "r²SCAN", "program": "dft", "known_error": "On oxides and halides in our tests, it missed measured formation enthalpies by 0.07 eV per atom and volumes by 1% on average. Its competing phases and elements may have used any of our builds. Put on one zero, their energies agreed within 0.13 meV per atom in nine of ten, but about one magnetic run in fifty ended in another state."}, "notes": ["A learned potential took the relaxation's first steps, and DFT finished it. No distortion of lower symmetry was looked for, except any that an order of spins or orbitals brings, so the crystal may be unstable against one.", "The hull is built from a list of measured and predicted phases of these elements, in the same method. Most of those were relaxed by a learned potential and then loosely by DFT, which in a few left the potential's cell as it was.", "In our tests the cohesive energies of 22 transition metals missed by 0.4 eV per atom on average, and a compound carries its elements' errors in proportion.", "A label such as Ag1 counts that element's sites, in the structure's order.", "The formation energy is relative to fcc Ag, α-rhombohedral B and O₂ molecules.", "Our list of phases has no other structure of this formula, so none was compared.", "r²SCAN can choose the wrong magnetic order, or give one to a crystal that really has none."], "caution": "Some of these results are doubtful; see the notes after them.", "structure": {"cell": {"a": 11.909, "c": 5.828}, "sites": [["Ag", "4a", 0, 0, 0], ["Ag", "8d", 0.4194, 0.25, 0.125], ["B", "8d", 0.9997, 0.25, 0.125], ["B", "16e", 0.1492, 0.6851, 0.4451], ["O", "8d", 0.2448, 0.25, 0.125], ["O", "8d", 0.5944, 0.25, 0.125], ["O", "16e", 0.0694, 0.6685, 0.2531], ["O", "16e", 0.0724, 0.1821, 0.2794]], "relaxed_in": "r²SCAN", "before_relaxation": {"source": "a guess, made by putting other elements into another crystal's structure, and relaxing or resizing it with learned potentials", "space_group": "I-42d", "cell": {"a": 11.916, "c": 5.836}, "sites": [["Ag", "4a", 0, 0, 0], ["Ag", "8d", 0.4196, 0.25, 0.125], ["B", "8d", 0.9996, 0.25, 0.125], ["B", "16e", 0.1488, 0.6853, 0.444], ["O", "8d", 0.2452, 0.25, 0.125], ["O", "8d", 0.5943, 0.25, 0.125], ["O", "16e", 0.0702, 0.6694, 0.2518], ["O", "16e", 0.0727, 0.1818, 0.2782]]}}, "values": {"formation_energy_eV_per_atom": -1.904, "energy_above_hull_meV_per_atom": 0, "cohesive_energy_eV_per_atom": 5.71, "band_gap_eV": 0.63, "gap_is_direct": false, "least_direct_gap_eV": 0.65, "density_g_per_cm3": 4.66, "volume_Å3_per_atom": 9.84, "magnetic_order": "ferrimagnetic", "kind_of_order_is_decided_in_this_method": false, "net_moment_μB_per_formula_unit": 0.67, "dimensions_of_bonding": 3, "is_polar": false, "nearest_neighbours_Å": {"B–O": 1.45, "Ag–O": 2.08}, "neighbours": {"Ag1": "8 O (4 at 2.17 and 4 at 2.85 Å)", "Ag2": "4 O (2 at 2.08 and 2 at 2.17 Å) [AgO₄ square]", "B1 and B2": "4 O at 1.45 to 1.49 Å", "O1, O2 and O3": "2 B at 1.45 to 1.48 Å (121 to 131° apart) and 1 Ag at 2.08 to 2.17 Å", "O4": "2 B at 1.48 and 1.49 Å (118° apart) and 2 Ag at 2.17 and 2.85 Å"}, "shortest_distances_of_other_pairs_Å": {"Ag–B": 3.03, "Ag–Ag": 3.82}, "lowest_mixture_of_other_formulas": [{"formula": "AgB3O5", "space_group": "Pna2_1", "share_of_atoms": 0.857, "formation_energy_eV_per_atom": -2.19, "structure_is_by_analogy": true}, {"formula": "AgO", "space_group": "P2_1/c", "share_of_atoms": 0.095, "formation_energy_eV_per_atom": -0.156, "structure_is_from": "the Materials Project"}, {"formula": "O2", "space_group": "C2/m", "share_of_atoms": 0.048, "formation_energy_eV_per_atom": -0.028, "structure_is_from": "the Materials Project"}], "energy_above_that_mixture_meV_per_atom": -10}, "notes_on_the_results": {"notes": ["Through its 8 O, Ag1 shares edges with 8 B, and corners with 4 Ag. Through its 4 O, Ag2 shares corners with 2 Ag (Ag–O–Ag 146°) and 8 B. Through its 4 O, B1 shares edges with 2 Ag, and corners with 2 Ag and 4 B (B–O–B 118 to 131°). Through its 4 O, B2 shares an edge with 1 Ag, and corners with 3 Ag and 4 B (B–O–B 118 to 131°).", "The relaxed crystal is itself among the listed phases, one built by analogy with a form of CuB₂O₄.", "The magnetic order is undecided, since the lowest states are too close to rank with confidence.", "The band gap is indirect, from a point near k = (1, 0, 0.18) to the zone-boundary point k = (1, 0, 0). At their nearest, the two edges' k-points lie 0.19 Å⁻¹ apart. Both edges of the gap belong to the majority spin. The least direct gap within one spin lies at a point near k = (1, 0, 0.16). Here k is in the reciprocal axes of the conventional cell.", "Without a U, the gap in r²SCAN of a compound with moments on an open d shell can be several times too narrow."]}, "run_times": {"relaxation_and_ground_state": ["The learned potential PET-MAD, first guess at the structure, which DFT may not use (42 atoms): 15 s on 4 vCPUs (AMD EPYC).", "r²SCAN single point, 2 runs (42 atoms): 20 s (45 k-points, light settings) and 39 s (24 k-points, spin-polarised) on 4 vCPUs (AMD EPYC).", "r²SCAN single point, 21 runs (spin-polarised): from 13 s (42 atoms, 45 k-points, light settings) to 1.7 min (84 atoms, 48 k-points, light settings) on 16 vCPUs, summing to 15 min.", "r²SCAN relaxation (42 atoms, 160 k-points, spin-polarised, 5 steps): 64 s on 16 vCPUs (AMD EPYC).", "r²SCAN single point with band energies, 2 runs (42 atoms, 160 k-points, spin-polarised): 45 s (bands at 9 k-points) and 77 s (bands at 61 k-points) on 16 vCPUs (AMD EPYC).", "Together these used 4.8 vCPU-hours."]}}